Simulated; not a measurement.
{"formula": "Cs2ZnCl4", "space_group": "Pnma", "property": "electronic permittivity and Born charges", "method": {"name": "HSE06 perturbation theory, with the ions held, on the structure from r²SCAN+rVV10", "program": "dft", "known_error": "In our tests of HSE06 on 19 crystals without moments, the electronic permittivity was typically 2% from the measured one, and at worst 35% too low."}, "notes": ["The indices and the reflectance, at normal incidence, hold well below the gap and above the vibrations, and the polarisability is by Clausius and Mossotti's relation. A single permittivity is a mean over directions, and the single index and the reflectance follow from the mean electronic permittivity. The principal indices are listed lowest first, and the birefringence is their spread.", "Tensors have x along a and y in the plane of a and b, and a Born tensor is that of the atom at its site's listed position, with a row for each direction of the field. An element's sites are numbered in the structure's order.", "The structure's stability wasn't tested in HSE06.", "The remaining notes are on the crystal's structure and ground state.", "The gap of a halide in r²SCAN+rVV10 is typically 25 to 35% too narrow, by our tests."], "caution": "The crystal's structure or ground state is in some doubt; see the notes after the results.", "values": {"electronic_permittivity": 2.6, "refractive_index": 1.61, "principal_refractive_indices": [1.606, 1.608, 1.62], "birefringence": 0.014, "reflectance_below_the_gap": 0.055, "electronic_polarisability_Å3_per_formula_unit": 18.6, "electronic_permittivity_tensor": [[2.62, 0, 0], [0, 2.59, 0], [0, 0, 2.58]], "born_charges_e": [{"site": "Cs1", "mean": 1.33, "tensor": [[1.38, 0, 0.01], [0, 1.28, 0], [0.01, 0, 1.32]]}, {"site": "Cs2", "mean": 1.32, "tensor": [[1.38, 0, 0], [0, 1.31, 0], [0, 0, 1.27]]}, {"site": "Zn", "mean": 1.84, "tensor": [[1.87, 0, 0.05], [0, 1.84, 0], [0.07, 0, 1.8]]}, {"site": "Cl1", "mean": -1.12, "tensor": [[-0.96, 0, -0.17], [0, -0.93, 0], [-0.19, 0, -1.49]]}, {"site": "Cl2", "mean": -1.11, "tensor": [[-1.54, 0, -0.03], [0, -0.87, 0], [-0.02, 0, -0.93]]}, {"site": "Cl3", "mean": -1.12, "tensor": [[-1.07, -0.14, 0.12], [-0.17, -1.32, 0.25], [0.09, 0.25, -0.99]]}]}, "measured": ["Measured: refractive index 1.6 (at 589 nm, greatest principal value).", "Measured: refractive index 1.59 (at 589 nm, middle principal value)."], "structure": {"cell": {"a": 9.736, "b": 7.266, "c": 12.682}, "sites": [["Cs", "4c", 0.0255, 0.25, 0.1695], ["Cs", "4c", 0.3592, 0.25, 0.8978], ["Zn", "4c", 0.2613, 0.25, 0.5793], ["Cl", "4c", 0.1891, 0.25, 0.41], ["Cl", "4c", 0.4914, 0.25, 0.6046], ["Cl", "8d", 0.1699, -0.0028, 0.6544]], "relaxed_in": "r²SCAN+rVV10", "starting_structure": "a calculated one from the Materials Project"}, "ground_state": {"method": "r²SCAN+rVV10", "program": "dft", "energy_above_hull_meV_per_atom": 0, "magnetic_order": "none"}, "notes_on_the_results": {"notes": ["The remaining notes are on the crystal's structure and ground state.", "Learned potentials relaxed some other structures of this formula and put them higher, and DFT didn't calculate them, so one may still be lower."]}, "run_times": {"this_property": ["HSE06 single point (28 atoms, 4 k-points): 20 s on 16 vCPUs (AMD EPYC).", "HSE06 DFPT permittivity and Born charges with their ground state (28 atoms, 4 k-points, further k-points of its own for the field's response): 81 s on 32 vCPUs (AMD EPYC).", "Together these used 49 vCPU-minutes."]}}